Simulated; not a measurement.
{"material": "amorphous Zr₃₁Hf₂₈Ta₂₃Ti₁₈ oxide", "nominal_atomic_percent": {"Hf": 8.99, "O": 67.9, "Ta": 7.38, "Ti": 5.78, "Zr": 9.95}, "how_its_cells_were_made": "The learned potential PET-MAD-S 1.6 cooled 6 melts of about 100 atoms (starting temperature 4200 to 4500 K) at 92 to 290 K/ps, with its pressure corrected to DFT's, to 45% of their starting temperature, and then to 300 K in a few ps. VASP, in r²SCAN+rVV10 without spin, then relaxed each glass's atoms and volume at 0 K. Springs kept the hot anions from pairing. So fast a quench leaves more disorder than a real glass has, and the composition may really crystallise or unmix.", "cell": "Number 4 of 6. One cell's values scatter about the glass's.", "atoms_in_the_cell": {"Hf": 9, "O": 68, "Ta": 8, "Ti": 5, "Zr": 10}, "structure": {"method": "A learned potential's quench, last relaxed in r²SCAN+rVV10 by our DFT code.", "cubic_cell_side_angstrom": 11.001, "positions_angstrom": {"Hf": [[3.99, 2.93, 5.58], [0.73, 0.61, 1.04], [6.04, 9.51, 10.74], [5.01, 1.23, 2.16], [6.95, 2.42, 7.04], [1.61, 10.35, 7.37], [1.96, 3.59, 0.67], [10.4, 8.06, 6.63], [7.86, 6.8, 10.62]], "O": [[3.57, 2.68, 1.61], [7.51, 6.24, 8.46], [3.57, 10.03, 6.61], [5.52, 1.11, 6.04], [5.13, 0.44, 0.19], [5.65, 5.1, 2.61], [2.07, 5.83, 7.44], [10.5, 2.19, 4.88], [3.55, 7.5, 2.32], [4.12, 4.94, 4.72], [7.32, 8.47, 0.98], [7.7, 10.85, 10.93], [0.41, 4.97, 1.52], [7.01, 8.38, 9.39], [5.78, 6.59, 0.01], [10.24, 6.11, 7.34], [0.79, 1.31, 8.12], [10.53, 10.0, 7.39], [2.23, 9.36, 9.08], [7.48, 3.52, 8.73], [10.71, 7.97, 4.7], [1.97, 10.08, 0.77], [8.99, 1.39, 8.1], [8.87, 2.54, 10.64], [4.24, 8.87, 0.4], [1.43, 8.35, 6.96], [0.13, 3.25, 10.65], [9.38, 8.53, 2.49], [5.42, 9.61, 4.57], [5.85, 3.8, 6.12], [4.78, 7.51, 7.73], [0.73, 0.02, 5.46], [9.39, 5.29, 9.88], [8.48, 8.26, 6.89], [9.1, 10.33, 4.84], [3.85, 10.71, 2.72], [3.09, 1.15, 5.02], [8.51, 4.05, 6.35], [4.98, 2.69, 3.67], [10.54, 3.67, 8.1], [2.14, 1.46, 10.61], [6.2, 1.2, 8.58], [2.59, 9.07, 4.24], [10.53, 0.36, 10.37], [6.38, 2.54, 1.1], [7.39, 3.9, 3.96], [9.3, 5.8, 3.86], [2.49, 3.41, 3.99], [2.92, 6.83, 10.13], [7.62, 4.85, 0.57], [8.03, 1.43, 5.7], [0.91, 8.34, 2.41], [6.67, 0.5, 3.05], [9.5, 8.38, 10.55], [1.93, 3.17, 6.74], [3.23, 0.63, 8.42], [3.23, 5.11, 1.34], [0.26, 4.75, 5.14], [4.18, 2.84, 7.68], [6.41, 9.8, 6.95], [4.89, 9.91, 9.11], [9.07, 3.52, 2.22], [9.39, 6.31, 1.1], [2.58, 3.86, 9.74], [10.0, 10.82, 1.86], [6.56, 6.81, 5.85], [1.22, 0.01, 2.98], [0.95, 2.33, 2.06]], "Ta": [[4.04, 6.8, 0.6], [0.7, 4.73, 6.9], [2.57, 2.47, 8.5], [8.95, 9.52, 0.83], [8.74, 4.85, 8.11], [9.75, 4.38, 0.62], [10.31, 1.89, 9.35], [6.7, 7.9, 7.44]], "Ti": [[7.08, 3.97, 2.05], [2.66, 9.07, 2.38], [3.79, 10.3, 4.7], [5.03, 10.89, 7.56], [3.9, 4.12, 2.93]], "Zr": [[7.06, 1.74, 10.33], [1.33, 1.73, 4.08], [9.37, 3.92, 4.4], [3.25, 10.62, 10.31], [7.0, 10.82, 4.82], [10.74, 9.73, 3.64], [10.53, 6.78, 2.69], [2.91, 7.53, 8.21], [6.09, 5.27, 4.76], [9.89, 0.63, 6.26]]}}, "density": {"method": "The volume that VASP's r²SCAN+rVV10 gave after the learned potential's quench.", "known_error": "It was 4% from the measured density (root mean square) in 45 oxide glasses and dense films.", "g_per_cm3": 6.6}, "thermal_conductivity": {"method": "Calculated by the harmonic theory of Allen and Feldman, in r²SCAN+rVV10 without spin, by our plane-wave PAW DFT code. That relaxed the cell's atoms again at its volume, to 0.003 eV/Å, and found its force constants by perturbation theory, at 500 eV and Γ. They were interpolated to 4×4×4 wavevectors, with the long-ranged forces of the Born charges. A mode's diffusivity sums its couplings to the others by the heat flux, and we gave that sum's delta function a Gaussian's standard deviation of 1.2 meV, which is four spacings of the lower half of the modes. The modes have Bose–Einstein statistics, and the structure is frozen at every temperature. Anharmonicity, the long free paths of sound waves, any electrons' heat and a film's interfaces are left out.", "known_error": "It usually reads low, and it failed its check on films. For about 55 bulk oxide glasses at room temperature, it gave a median 0.8 of the measured value, and 0.65 to 1.1 for eight in ten. About a quarter of those were measured as diffusivities, which we multiplied by our own heat capacities. For 19 oxide and nitride films the median was 0.8 too, but that range was 0.5 to 1.6, and it predicted the changes between one laboratory's films no better than assuming none. In–Zn and In–Ga–Zn oxides read 0.45 to 0.75, and no oxide of Hf or Zr could be checked. Other temperatures are nearly unchecked, and the cold values can be much lower still, as Si₃N₄'s was at 100 K.", "at_300_k_w_per_m_k": 0.775, "along_x_y_and_z_at_300_k_w_per_m_k": [0.846, 0.7, 0.778], "by_temperature_w_per_m_k": {"100 K": 0.363, "150 K": 0.512, "200 K": 0.626, "250 K": 0.712, "300 K": 0.775, "400 K": 0.855, "500 K": 0.901, "600 K": 0.929}}, "dielectric_response": {"method": "Perturbation theory in r²SCAN+rVV10 by our DFT code, on a shifted 2×2×2 mesh, with the ions' part from the harmonic modes at Γ. One soft mode can dominate that part in a cell.", "known_error": "These weren't themselves checked against measurements. In 356 oxide cells both constants were a median 2% above those of a method in VASP, whose static constant erred by about 25% against measured oxides. That one was 1.6 to 1.8 times too high for five of nine films with much La or Zr, and only 0.4 to 0.6 of the four highest measured constants, those of Nb₂O₅, SrTa₂O₆, LaLuO₃ and a bismuth borate.", "electronic_dielectric_constant": 4.35, "static_dielectric_constant": 18.8, "mean_born_charges_e": {"Hf": 5.0, "O": -2.47, "Ta": 5.9, "Ti": 4.8, "Zr": 5.15}}, "notes_on_the_results": {"remarks": ["1 of the 6 melts showed Bragg peaks at first, and ended amorphous only when cooled again, faster."]}, "run_times": ["r²SCAN+rVV10 relaxation, perturbation theory with a field and Allen–Feldman sums in our DFT code (100 atoms): 546 s on 16 vCPUs (AMD EPYC)."]}